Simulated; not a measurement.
{"formula": "EuCuO2", "space_group": "R-3m", "property": "magnetic moments under pressure", "method": {"name": "r²SCAN, from cells of slightly less and more volume with the shape and atoms relaxed, at 0 K", "program": "dft", "known_error": "In our tests of r²SCAN on three strongly magnetic metals, the net moment's fall with pressure was within 12% of the measured one in two of them, but three times too small in YFe₂, and in 29 crystals whose d ln m/d ln V was 1 or more, another meta-GGA found no magnetic order in half, and typically differed by a factor of two in the rest."}, "notes": ["The remaining notes are on the crystal's structure and ground state.", "r²SCAN can make the volume of a compound of divalent Eu 5% too small. It also binds trivalent Eu too weakly, by about 0.6 eV for each Eu atom beyond its usual error, in our test against measurement.", "r²SCAN can choose the wrong magnetic order in a metal."], "caution": "The crystal's structure or ground state is in some doubt; see the notes after the results.", "structure": {"cell": {"a": 3.667, "c": 16.865}, "sites": [["Eu", "3a", 0, 0, 0], ["Cu", "3b", 0, 0, 0.5], ["O", "6c", 0, 0, 0.394]], "relaxed_in": "r²SCAN", "starting_structure": "a measured one from the Crystallography Open Database"}, "values": {"log_moment_slope_with_log_volume": 0.23, "hydrostatic_bulk_modulus_GPa": 104}, "ground_state": {"method": "r²SCAN", "program": "dft", "energy_above_hull_meV_per_atom": 0, "magnetic_order": "ferromagnetic", "kind_of_order_is_decided_in_this_method": false}, "notes_on_the_results": {"notes": ["With 2% less and more volume (steps of 0.02 in ln V), and the shape and atoms relaxed, in the same magnetic order, the pressure changes by +2.18 and −1.98 GPa, which is a bulk modulus of 104 GPa. Each 1% of volume changes a by 0.42% and c by 0.16%.", "The integral of the spin density's size, which is 1.64 μB per atom, changes by −0.44% when squeezed and by +0.47% when stretched, so d ln m/d ln V is 0.23. The net moment doesn't change.", "The remaining notes are on the crystal's structure and ground state.", "Its Eu has a moment of about 6 μB, which marks it as trivalent, or nearly so. The real trivalent ion has no moment in its ground state, since its orbital moment, which is left out here, cancels its spin. r²SCAN also puts its one empty majority-spin 4f level at or just above the Fermi level, which closes any real gap or makes it far too narrow.", "The magnetic order is undecided, since the lowest states are too close to rank with confidence.", "r²SCAN puts europium's filled 4f states too high, which often closes a gap, and then makes its magnetic order unreliable. In that functional the crystal's electrons nearly fill whole bands, so the real one may well be a semiconductor."]}, "run_times": {"this_property": ["r²SCAN relaxation in a fixed cell, 5 runs (4 atoms, 4,000 k-points, spin-polarised): from 15 s (1 step) to 30 s (3 steps) on 16 vCPUs (AMD EPYC), summing to 1.8 min."]}}